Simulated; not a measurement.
{"formula": "Mg2Co", "space_group": "I4/mcm", "property": "optical response and colour of a metal", "method": {"name": "r²SCAN", "program": "dft", "known_error": "In our tests on 21 metals, its reflectance near 633 nm missed the measured one by 4 percentage points in the median, but by 19 to 28 in copper, TiN and AuAl₂, and in an earlier test by 38 in VN."}, "notes": ["The spectrum is that of independent particles, without local fields or spin–orbit coupling. The free electrons' damping isn't calculated, but taken as 0.1 eV. The transitions between bands are smeared by 0.1 eV, and their lifetimes, which would smooth peaks and dips, are left out.", "A reflectance is a flat surface's at normal incidence, and the colour is that of its mirror reflection in daylight. They and ε are means over polarisations. The film is free-standing and has that mean ε, and the sunlight is AM1.5G. The sphere is far smaller than the wavelength, and a value for a range is a mean over photon energy. The dip is the lowest clear local minimum from 390 to 750 nm, and its place is only rough.", "These are the figures of the magnetic order that is given, and can change much with that order. The plasma energy and colour can be far off if the moments are false.", "The lowest plasmon is taken as the first energy at which ε₁ rises through zero with an ε₂ under 2, or under 5 if that zero is sharp. The strongest peak of energy loss can lie far higher. Over 8 eV ε₁ often grazes zero, so the plasmon can be many eV wide, and another zero could have counted. Its energy hasn't been tested against measurement.", "The remaining notes are on the crystal's structure and ground state.", "r²SCAN puts the magnetic metals Cr, Fe and Co too low in energy beside many of their compounds, so one that has been made can seem unstable, most of all where that element is among its competing phases.", "r²SCAN can give a metal moments that are too large, or that the real one lacks, and can choose the wrong order."], "caution": "The crystal's structure or ground state is in some doubt; see the notes after the results.", "values": {"unscreened_plasma_energy_of_free_electrons_eV": 4.83, "least_unscreened_plasma_energy_over_polarisations_eV": 4.76, "polarisation_of_plasmon_and_onset": "none, as they are those of the mean ε", "lowest_plasmon_eV": 12.07, "interband_onset_eV": null, "reflectance_percent": {"450 nm": 54, "550 nm": 55, "633 nm": 52, "650 nm": 51}, "permittivity_at_633_nm": {"ε1": 1.0, "ε2": 19}, "dip_in_reflectance": {"wavelength_nm": 690, "reflectance_percent": 47}, "interband_ε2": {"0.5 eV": 81, "0.75 eV": 34, "1 eV": 20, "1.25 eV": 16, "1.5 eV": 14, "2 eV": 19, "3 eV": 17, "5 eV": 3.5}, "colour_CIELAB": {"L*": 79, "a*": -1, "b*": 0, "C*": 1}, "sunlight_absorbed_by_an_opaque_piece_percent": 38, "daylight_through_a_10_nm_film_percent": 24, "width_of_hyperbolic_range_eV": 0.0, "absorption_of_a_small_sphere_in_water_um2_per_um3": {"400 to 700 nm": 15, "700 to 1350 nm": 7.6}, "mean_interband_ε2_from_800_to_2500_nm": 27}, "structure": {"cell": {"a": 6.457, "c": 4.957}, "sites": [["Mg", "8h", 0.1713, 0.6713, 0], ["Co", "4a", 0, 0, 0.25]], "relaxed_in": "r²SCAN", "starting_structure": "a calculated one from the Alexandria database"}, "ground_state": {"method": "r²SCAN", "program": "dft", "energy_above_hull_meV_per_atom": 104, "magnetic_order": "ferromagnetic"}, "notes_on_the_results": {"notes": ["The free electrons' plasma energy is 4.83 eV (4.8 across c and 5.0 along c). The mean ε₁ first rises through zero at 1.74 eV, but with an ε₂ of 14 that is too damped to count as a plasmon. The lowest zero that is sharp, or has little loss, is the plasmon at 12.07 eV.", "Up to 8 eV, the mean ε₂ of the transitions between bands has a local peak of 19 at 2.1 eV. It is already over 1 at 0.3 eV, the lowest energy that is looked at, so no onset is given. A clear window, in which it stays under 1 just above the plasmon, is looked for only where the plasmon lies under 5 eV.", "Between 0.5 and 5 eV, a small sphere of it in water absorbs with its most prominent peak at 1.69 eV, where its cross-section for each volume is 13 μm² per μm³ and ε is −2.4 + 12i for the polarisation that absorbs most. By 5 eV that cross-section has risen further, to 135. The sphere's plasmon needs ε₁ near −3.5 and a small ε₂.", "From 1.97 eV to 2.28 eV, ε₁ is negative for one polarisation and positive for another, and that is the widest of several such stretches. But to count as hyperbolic it has to be larger in size than ε₂ in both, and no such range is 0.05 eV wide. Within that stretch it comes nearest at 2.12 eV, where ε is −2.5 + 18i across c and 2.3 + 20i along c.", "The remaining notes are on the crystal's structure and ground state.", "Another structure of this formula, one built by analogy with a form of Mg₂Ni, in space group P6_222, lies 17 meV per atom below the crystal."]}, "run_times": {"this_property": ["r²SCAN single point with independent-particle optics (6 atoms, 1,280 k-points, 320-point k-mesh for the optics, 82 bands, k·p interpolation between the k-points, spin-polarised): 2.3 min on 4 vCPUs (Intel Xeon)."]}}